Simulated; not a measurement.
{"series": "on several surfaces: SiMe₂(NMe₂)₂ binds at X–H and loses NMe₂ as HNMe₂", "what_changes": "the surface", "about": "These values are gathered from the members' own records, and the series may have further members that aren't given here. A pair of members is compared in the methods that have both. The methods disagree on it if two put it in opposite orders, each by more than any stated margin, and it's otherwise too close to tell if one is within that margin. Signs are counted likewise. A percentage is null where the mean size is within the margin. Agreement between methods doesn't show that they're right.", "quantities": [{"quantity": "the barrier from the lowest earlier minimum on the surface to the saddle, in eV", "methods_and_checks": [{"for": ["amorphous SiO₂ with 4.1 OH per nm²", "hydroxylated monoclinic HfO₂(-111), with 2.3 terminal OH and 2.3 bridging OH per nm²", "hydroxylated α-Al₂O₃(0001), with 15.3 bridging OH per nm²"], "about": "Plane-wave PAW DFT on slabs in the DFT code, with no zero-point terms. A learned potential proposed the structures, r²SCAN+rVV10 converged them, and any other method is a single point on those. This sort of step missed our check against measurements. Against 4 measured apparent activation energies, of silanes with silica's OH and of water with Al–CH₃, with zero-point terms added, r²SCAN+rVV10 was off by 0.27 eV on average (31% of their mean size), and too low in 2. On the same structures the error was 0.26 eV (30%) in HSE06-D3(BJ), 0.28 eV (33%) in rev-vdW-DF2, 0.48 eV (56%) in RPBE. Of 5 differences over 0.3 eV between those cases, r²SCAN+rVV10 had the right sign in 3, and was off by 0.45 eV (55%) on average. One reference was measured in supercritical CO₂, and one is our slope through two measured rates. No barrier of a metal precursor, or on a nitride, was checked. As a rough test of energies, one molecule's ligand exchanges in r²SCAN+rVV10 released this share of a whole cycle's measured heat, which includes the film's condensation: 72% for Al₂O₃. RPBE has no dispersion term, so can put a state that dispersion binds, as it does a large adsorbed molecule, far too high. The methods' agreement is therefore also counted without it."}, {"for": ["α-cristobalite SiO₂(101) with 4.9 single silanols per nm²", "β-Si₃N₄(0001) with 6.0 NH₂ and 6.0 NH per nm²"], "about": "Plane-wave PAW DFT on slabs in the DFT code, with no zero-point terms. A learned potential proposed the structures, r²SCAN+rVV10 converged them, and any other method is a single point on those. This sort of step missed our check against measurements. Against 4 measured apparent activation energies, of silanes with silica's OH and of water with Al–CH₃, with zero-point terms added, r²SCAN+rVV10 was off by 0.27 eV on average (31% of their mean size), and too low in 2. On the same structures the error was 0.26 eV (30%) in HSE06-D3(BJ), 0.28 eV (33%) in rev-vdW-DF2, 0.48 eV (56%) in RPBE. Of 5 differences over 0.3 eV between those cases, r²SCAN+rVV10 had the right sign in 3, and was off by 0.45 eV (55%) on average. One reference was measured in supercritical CO₂, and one is our slope through two measured rates. No barrier of a metal precursor, or on a nitride, was checked. As a rough test of energies, one molecule's ligand exchanges in r²SCAN+rVV10 released this share of a whole cycle's measured heat, which includes the film's condensation: 72% for Al₂O₃. RPBE has no dispersion term, so can put a state that dispersion binds, as it does a large adsorbed molecule, far too high. The methods' agreement is therefore also counted without it. A value “on a cluster” is a hybrid's on the slab, corrected to the named method on a cluster that is cut from it, and so isn't independent of that hybrid's."}], "members": [{"member": "amorphous SiO₂ with 4.1 OH per nm²", "note": "Only a later part of the step has a saddle."}, {"member": "hydroxylated monoclinic HfO₂(-111), with 2.3 terminal OH and 2.3 bridging OH per nm²", "note": "Its own record lists a doubt. It counts from the gas bound at another site.", "r²SCAN+rVV10": 1.03, "HSE06-D3(BJ)": 1.05, "rev-vdW-DF2": 0.88, "RPBE": 0.53, "ωB97M-V": 1.09}, {"member": "hydroxylated α-Al₂O₃(0001), with 15.3 bridging OH per nm²", "r²SCAN+rVV10": 1.9, "HSE06-D3(BJ)": 1.99, "rev-vdW-DF2": 1.85, "RPBE": 2.56, "ωB97M-V": 1.93}, {"member": "α-cristobalite SiO₂(101) with 4.9 single silanols per nm²", "note": "Its own record lists a doubt.", "r²SCAN+rVV10": 0.52, "CCSD(T) on a cluster": 0.48, "HSE06-D3(BJ)": 0.59, "rev-vdW-DF2": 0.51, "RPBE": 0.69, "ωB97M-V": 0.44}, {"member": "β-Si₃N₄(0001) with 6.0 NH₂ and 6.0 NH per nm²", "r²SCAN+rVV10": 1.72, "CCSD(T) on a cluster": 1.76, "HSE06-D3(BJ)": 1.73, "rev-vdW-DF2": 1.69, "RPBE": 2.44, "ωB97M-V": 1.76}], "agreement": {"margin": 0.03, "all methods but RPBE and CCSD(T) on a cluster": {"on_each_member's_sign": {"agree": 4, "disagree": 0}, "on_each_pair's_order": {"agree": 6, "disagree": 0}}, "all methods": {"on_each_member's_sign": {"agree": 4, "disagree": 0}, "on_each_pair's_order": {"agree": 5, "disagree": 1}}, "HSE06-D3(BJ) against r²SCAN+rVV10": {"on_each_member's_sign": {"agree": 4, "disagree": 0}, "on_each_pair's_order": {"agree": 6, "disagree": 0}, "mean_difference": 0.0475, "mean_absolute_difference_as_percent_of_the_mean_size": 3.7, "mean_absolute_difference_in_changes_between_members_as_percent_of_their_mean_size": 6.0}, "rev-vdW-DF2 against r²SCAN+rVV10": {"on_each_member's_sign": {"agree": 4, "disagree": 0}, "on_each_pair's_order": {"agree": 6, "disagree": 0}, "mean_difference": -0.06, "mean_absolute_difference_as_percent_of_the_mean_size": 4.6, "mean_absolute_difference_in_changes_between_members_as_percent_of_their_mean_size": 9.1}, "ωB97M-V against r²SCAN+rVV10": {"on_each_member's_sign": {"agree": 4, "disagree": 0}, "on_each_pair's_order": {"agree": 6, "disagree": 0}, "mean_difference": 0.0125, "mean_absolute_difference_as_percent_of_the_mean_size": 4.1, "mean_absolute_difference_in_changes_between_members_as_percent_of_their_mean_size": 8.9}, "RPBE against r²SCAN+rVV10": {"on_each_member's_sign": {"agree": 4, "disagree": 0}, "on_each_pair's_order": {"agree": 5, "disagree": 1}, "mean_difference": 0.263, "mean_absolute_difference_as_percent_of_the_mean_size": 39.7, "mean_absolute_difference_in_changes_between_members_as_percent_of_their_mean_size": 85.9}, "CCSD(T) on a cluster against r²SCAN+rVV10": {"on_each_member's_sign": {"agree": 2, "disagree": 0}, "on_each_pair's_order": {"agree": 1, "disagree": 0}, "mean_difference": 0.0, "mean_absolute_difference_as_percent_of_the_mean_size": 3.6, "mean_absolute_difference_in_changes_between_members_as_percent_of_their_mean_size": 6.7}}}, {"quantity": "the largest rise on the whole way from the reactants to the products, any desorption included, in eV", "methods_and_checks": [{"for": ["amorphous SiO₂ with 4.1 OH per nm²", "hydroxylated monoclinic HfO₂(-111), with 2.3 terminal OH and 2.3 bridging OH per nm²", "hydroxylated α-Al₂O₃(0001), with 15.3 bridging OH per nm²"], "about": "Plane-wave PAW DFT on slabs in the DFT code, with no zero-point terms. A learned potential proposed the structures, r²SCAN+rVV10 converged them, and any other method is a single point on those. This sort of step missed our check against measurements. Against 4 measured apparent activation energies, of silanes with silica's OH and of water with Al–CH₃, with zero-point terms added, r²SCAN+rVV10 was off by 0.27 eV on average (31% of their mean size), and too low in 2. On the same structures the error was 0.26 eV (30%) in HSE06-D3(BJ), 0.28 eV (33%) in rev-vdW-DF2, 0.48 eV (56%) in RPBE. Of 5 differences over 0.3 eV between those cases, r²SCAN+rVV10 had the right sign in 3, and was off by 0.45 eV (55%) on average. One reference was measured in supercritical CO₂, and one is our slope through two measured rates. No barrier of a metal precursor, or on a nitride, was checked. As a rough test of energies, one molecule's ligand exchanges in r²SCAN+rVV10 released this share of a whole cycle's measured heat, which includes the film's condensation: 72% for Al₂O₃. RPBE has no dispersion term, so can put a state that dispersion binds, as it does a large adsorbed molecule, far too high. The methods' agreement is therefore also counted without it."}, {"for": ["α-cristobalite SiO₂(101) with 4.9 single silanols per nm²", "β-Si₃N₄(0001) with 6.0 NH₂ and 6.0 NH per nm²"], "about": "Plane-wave PAW DFT on slabs in the DFT code, with no zero-point terms. A learned potential proposed the structures, r²SCAN+rVV10 converged them, and any other method is a single point on those. This sort of step missed our check against measurements. Against 4 measured apparent activation energies, of silanes with silica's OH and of water with Al–CH₃, with zero-point terms added, r²SCAN+rVV10 was off by 0.27 eV on average (31% of their mean size), and too low in 2. On the same structures the error was 0.26 eV (30%) in HSE06-D3(BJ), 0.28 eV (33%) in rev-vdW-DF2, 0.48 eV (56%) in RPBE. Of 5 differences over 0.3 eV between those cases, r²SCAN+rVV10 had the right sign in 3, and was off by 0.45 eV (55%) on average. One reference was measured in supercritical CO₂, and one is our slope through two measured rates. No barrier of a metal precursor, or on a nitride, was checked. As a rough test of energies, one molecule's ligand exchanges in r²SCAN+rVV10 released this share of a whole cycle's measured heat, which includes the film's condensation: 72% for Al₂O₃. RPBE has no dispersion term, so can put a state that dispersion binds, as it does a large adsorbed molecule, far too high. The methods' agreement is therefore also counted without it. A value “on a cluster” is a hybrid's on the slab, corrected to the named method on a cluster that is cut from it, and so isn't independent of that hybrid's."}], "members": [{"member": "amorphous SiO₂ with 4.1 OH per nm²", "note": "Only a later part of the step has a saddle."}, {"member": "hydroxylated monoclinic HfO₂(-111), with 2.3 terminal OH and 2.3 bridging OH per nm²", "note": "Its own record lists a doubt. It counts from the gas bound at another site.", "r²SCAN+rVV10": 1.03, "HSE06-D3(BJ)": 1.05, "rev-vdW-DF2": 0.88, "RPBE": 1.29, "ωB97M-V": 1.09}, {"member": "hydroxylated α-Al₂O₃(0001), with 15.3 bridging OH per nm²", "r²SCAN+rVV10": 1.9, "HSE06-D3(BJ)": 1.99, "rev-vdW-DF2": 1.85, "RPBE": 3.15, "ωB97M-V": 1.93}, {"member": "α-cristobalite SiO₂(101) with 4.9 single silanols per nm²", "note": "Its own record lists a doubt.", "r²SCAN+rVV10": 0.52, "CCSD(T) on a cluster": 0.48, "HSE06-D3(BJ)": 0.59, "rev-vdW-DF2": 0.53, "RPBE": 0.89, "ωB97M-V": 0.44}, {"member": "β-Si₃N₄(0001) with 6.0 NH₂ and 6.0 NH per nm²", "r²SCAN+rVV10": 1.72, "CCSD(T) on a cluster": 1.76, "HSE06-D3(BJ)": 1.73, "rev-vdW-DF2": 1.69, "RPBE": 2.75, "ωB97M-V": 1.76}], "agreement": {"margin": 0.03, "all methods but RPBE and CCSD(T) on a cluster": {"on_each_member's_sign": {"agree": 4, "disagree": 0}, "on_each_pair's_order": {"agree": 6, "disagree": 0}}, "all methods": {"on_each_member's_sign": {"agree": 4, "disagree": 0}, "on_each_pair's_order": {"agree": 6, "disagree": 0}}, "HSE06-D3(BJ) against r²SCAN+rVV10": {"on_each_member's_sign": {"agree": 4, "disagree": 0}, "on_each_pair's_order": {"agree": 6, "disagree": 0}, "mean_difference": 0.0475, "mean_absolute_difference_as_percent_of_the_mean_size": 3.7, "mean_absolute_difference_in_changes_between_members_as_percent_of_their_mean_size": 6.0}, "rev-vdW-DF2 against r²SCAN+rVV10": {"on_each_member's_sign": {"agree": 4, "disagree": 0}, "on_each_pair's_order": {"agree": 6, "disagree": 0}, "mean_difference": -0.055, "mean_absolute_difference_as_percent_of_the_mean_size": 4.6, "mean_absolute_difference_in_changes_between_members_as_percent_of_their_mean_size": 10.4}, "ωB97M-V against r²SCAN+rVV10": {"on_each_member's_sign": {"agree": 4, "disagree": 0}, "on_each_pair's_order": {"agree": 6, "disagree": 0}, "mean_difference": 0.0125, "mean_absolute_difference_as_percent_of_the_mean_size": 4.1, "mean_absolute_difference_in_changes_between_members_as_percent_of_their_mean_size": 8.9}, "RPBE against r²SCAN+rVV10": {"on_each_member's_sign": {"agree": 4, "disagree": 0}, "on_each_pair's_order": {"agree": 6, "disagree": 0}, "mean_difference": 0.728, "mean_absolute_difference_as_percent_of_the_mean_size": 56.3, "mean_absolute_difference_in_changes_between_members_as_percent_of_their_mean_size": 75.2}, "CCSD(T) on a cluster against r²SCAN+rVV10": {"on_each_member's_sign": {"agree": 2, "disagree": 0}, "on_each_pair's_order": {"agree": 1, "disagree": 0}, "mean_difference": 0.0, "mean_absolute_difference_as_percent_of_the_mean_size": 3.6, "mean_absolute_difference_in_changes_between_members_as_percent_of_their_mean_size": 6.7}}}, {"quantity": "the saddle's energy from the gas, in eV", "methods_and_checks": [{"for": ["amorphous SiO₂ with 4.1 OH per nm²", "hydroxylated monoclinic HfO₂(-111), with 2.3 terminal OH and 2.3 bridging OH per nm²", "hydroxylated α-Al₂O₃(0001), with 15.3 bridging OH per nm²"], "about": "Plane-wave PAW DFT on slabs in the DFT code, with no zero-point terms. A learned potential proposed the structures, r²SCAN+rVV10 converged them, and any other method is a single point on those. This sort of step missed our check against measurements. Against 4 measured apparent activation energies, of silanes with silica's OH and of water with Al–CH₃, with zero-point terms added, r²SCAN+rVV10 was off by 0.27 eV on average (31% of their mean size), and too low in 2. On the same structures the error was 0.26 eV (30%) in HSE06-D3(BJ), 0.28 eV (33%) in rev-vdW-DF2, 0.48 eV (56%) in RPBE. Of 5 differences over 0.3 eV between those cases, r²SCAN+rVV10 had the right sign in 3, and was off by 0.45 eV (55%) on average. One reference was measured in supercritical CO₂, and one is our slope through two measured rates. No barrier of a metal precursor, or on a nitride, was checked. As a rough test of energies, one molecule's ligand exchanges in r²SCAN+rVV10 released this share of a whole cycle's measured heat, which includes the film's condensation: 72% for Al₂O₃. RPBE has no dispersion term, so can put a state that dispersion binds, as it does a large adsorbed molecule, far too high. The methods' agreement is therefore also counted without it."}, {"for": ["α-cristobalite SiO₂(101) with 4.9 single silanols per nm²", "β-Si₃N₄(0001) with 6.0 NH₂ and 6.0 NH per nm²"], "about": "Plane-wave PAW DFT on slabs in the DFT code, with no zero-point terms. A learned potential proposed the structures, r²SCAN+rVV10 converged them, and any other method is a single point on those. This sort of step missed our check against measurements. Against 4 measured apparent activation energies, of silanes with silica's OH and of water with Al–CH₃, with zero-point terms added, r²SCAN+rVV10 was off by 0.27 eV on average (31% of their mean size), and too low in 2. On the same structures the error was 0.26 eV (30%) in HSE06-D3(BJ), 0.28 eV (33%) in rev-vdW-DF2, 0.48 eV (56%) in RPBE. Of 5 differences over 0.3 eV between those cases, r²SCAN+rVV10 had the right sign in 3, and was off by 0.45 eV (55%) on average. One reference was measured in supercritical CO₂, and one is our slope through two measured rates. No barrier of a metal precursor, or on a nitride, was checked. As a rough test of energies, one molecule's ligand exchanges in r²SCAN+rVV10 released this share of a whole cycle's measured heat, which includes the film's condensation: 72% for Al₂O₃. RPBE has no dispersion term, so can put a state that dispersion binds, as it does a large adsorbed molecule, far too high. The methods' agreement is therefore also counted without it. A value “on a cluster” is a hybrid's on the slab, corrected to the named method on a cluster that is cut from it, and so isn't independent of that hybrid's."}], "members": [{"member": "amorphous SiO₂ with 4.1 OH per nm²", "note": "Only a later part of the step has a saddle."}, {"member": "hydroxylated monoclinic HfO₂(-111), with 2.3 terminal OH and 2.3 bridging OH per nm²", "note": "Its own record lists a doubt.", "r²SCAN+rVV10": -0.37, "HSE06-D3(BJ)": -0.42, "rev-vdW-DF2": -0.22, "RPBE": 1.29, "ωB97M-V": -0.4}, {"member": "hydroxylated α-Al₂O₃(0001), with 15.3 bridging OH per nm²", "r²SCAN+rVV10": 1.07, "HSE06-D3(BJ)": 1.08, "rev-vdW-DF2": 1.12, "RPBE": 3.15, "ωB97M-V": 1.03}, {"member": "α-cristobalite SiO₂(101) with 4.9 single silanols per nm²", "note": "Its own record lists a doubt.", "r²SCAN+rVV10": -0.48, "CCSD(T) on a cluster": -0.5, "HSE06-D3(BJ)": -0.41, "rev-vdW-DF2": -0.4, "RPBE": 0.83, "ωB97M-V": -0.53}, {"member": "β-Si₃N₄(0001) with 6.0 NH₂ and 6.0 NH per nm²", "r²SCAN+rVV10": 1.12, "CCSD(T) on a cluster": 1.11, "HSE06-D3(BJ)": 1.07, "rev-vdW-DF2": 1.15, "RPBE": 2.75, "ωB97M-V": 1.12}], "agreement": {"margin": 0.03, "all methods but RPBE and CCSD(T) on a cluster": {"on_each_member's_sign": {"agree": 4, "disagree": 0}, "on_each_pair's_order": {"agree": 4, "disagree": 0, "too_close_to_tell": 2}}, "all methods": {"on_each_member's_sign": {"agree": 2, "disagree": 2}, "on_each_pair's_order": {"agree": 4, "disagree": 1, "too_close_to_tell": 1}}, "HSE06-D3(BJ) against r²SCAN+rVV10": {"on_each_member's_sign": {"agree": 4, "disagree": 0}, "on_each_pair's_order": {"agree": 4, "disagree": 0, "too_close_to_tell": 2}, "mean_difference": -0.005, "mean_absolute_difference_as_percent_of_the_mean_size": 5.9, "mean_absolute_difference_in_changes_between_members_as_percent_of_their_mean_size": 6.7}, "rev-vdW-DF2 against r²SCAN+rVV10": {"on_each_member's_sign": {"agree": 4, "disagree": 0}, "on_each_pair's_order": {"agree": 5, "disagree": 0, "too_close_to_tell": 1}, "mean_difference": 0.0775, "mean_absolute_difference_as_percent_of_the_mean_size": 10.2, "mean_absolute_difference_in_changes_between_members_as_percent_of_their_mean_size": 6.3}, "ωB97M-V against r²SCAN+rVV10": {"on_each_member's_sign": {"agree": 4, "disagree": 0}, "on_each_pair's_order": {"agree": 6, "disagree": 0}, "mean_difference": -0.03, "mean_absolute_difference_as_percent_of_the_mean_size": 3.9, "mean_absolute_difference_in_changes_between_members_as_percent_of_their_mean_size": 2.6}, "RPBE against r²SCAN+rVV10": {"on_each_member's_sign": {"agree": 2, "disagree": 2}, "on_each_pair's_order": {"agree": 5, "disagree": 1}, "mean_difference": 1.67, "mean_absolute_difference_as_percent_of_the_mean_size": 219.7, "mean_absolute_difference_in_changes_between_members_as_percent_of_their_mean_size": 37.5}, "CCSD(T) on a cluster against r²SCAN+rVV10": {"on_each_member's_sign": {"agree": 2, "disagree": 0}, "on_each_pair's_order": {"agree": 1, "disagree": 0}, "mean_difference": -0.015, "mean_absolute_difference_as_percent_of_the_mean_size": 1.9, "mean_absolute_difference_in_changes_between_members_as_percent_of_their_mean_size": 0.6}}}, {"quantity": "the adsorption energy, in eV", "methods_and_checks": [{"for": ["amorphous SiO₂ with 4.1 OH per nm²", "hydroxylated monoclinic HfO₂(-111), with 2.3 terminal OH and 2.3 bridging OH per nm²", "hydroxylated α-Al₂O₃(0001), with 15.3 bridging OH per nm²"], "about": "Plane-wave PAW DFT on slabs in the DFT code, with no zero-point terms. A learned potential proposed the structures, r²SCAN+rVV10 converged them, and any other method is a single point on those. This sort of step missed our check against measurements. Against 4 measured apparent activation energies, of silanes with silica's OH and of water with Al–CH₃, with zero-point terms added, r²SCAN+rVV10 was off by 0.27 eV on average (31% of their mean size), and too low in 2. On the same structures the error was 0.26 eV (30%) in HSE06-D3(BJ), 0.28 eV (33%) in rev-vdW-DF2, 0.48 eV (56%) in RPBE. Of 5 differences over 0.3 eV between those cases, r²SCAN+rVV10 had the right sign in 3, and was off by 0.45 eV (55%) on average. One reference was measured in supercritical CO₂, and one is our slope through two measured rates. No barrier of a metal precursor, or on a nitride, was checked. As a rough test of energies, one molecule's ligand exchanges in r²SCAN+rVV10 released this share of a whole cycle's measured heat, which includes the film's condensation: 72% for Al₂O₃. RPBE has no dispersion term, so can put a state that dispersion binds, as it does a large adsorbed molecule, far too high. The methods' agreement is therefore also counted without it."}, {"for": ["α-cristobalite SiO₂(101) with 4.9 single silanols per nm²", "β-Si₃N₄(0001) with 6.0 NH₂ and 6.0 NH per nm²"], "about": "Plane-wave PAW DFT on slabs in the DFT code, with no zero-point terms. A learned potential proposed the structures, r²SCAN+rVV10 converged them, and any other method is a single point on those. This sort of step missed our check against measurements. Against 4 measured apparent activation energies, of silanes with silica's OH and of water with Al–CH₃, with zero-point terms added, r²SCAN+rVV10 was off by 0.27 eV on average (31% of their mean size), and too low in 2. On the same structures the error was 0.26 eV (30%) in HSE06-D3(BJ), 0.28 eV (33%) in rev-vdW-DF2, 0.48 eV (56%) in RPBE. Of 5 differences over 0.3 eV between those cases, r²SCAN+rVV10 had the right sign in 3, and was off by 0.45 eV (55%) on average. One reference was measured in supercritical CO₂, and one is our slope through two measured rates. No barrier of a metal precursor, or on a nitride, was checked. As a rough test of energies, one molecule's ligand exchanges in r²SCAN+rVV10 released this share of a whole cycle's measured heat, which includes the film's condensation: 72% for Al₂O₃. RPBE has no dispersion term, so can put a state that dispersion binds, as it does a large adsorbed molecule, far too high. The methods' agreement is therefore also counted without it. A value “on a cluster” is a hybrid's on the slab, corrected to the named method on a cluster that is cut from it, and so isn't independent of that hybrid's."}], "members": [{"member": "amorphous SiO₂ with 4.1 OH per nm²", "note": "Its own record lists a doubt. Its path starts with one bond already parted, for which no saddle was located. Its largest rise ends at a product far above its lowest. It lies at whichever site of one amorphous patch its own search chose, so a difference from another member can be that of their sites.", "r²SCAN+rVV10": -1.3, "HSE06-D3(BJ)": -1.28, "rev-vdW-DF2": -1.23, "RPBE": -0.18, "ωB97M-V": -1.21}, {"member": "hydroxylated monoclinic HfO₂(-111), with 2.3 terminal OH and 2.3 bridging OH per nm²", "note": "Its own record lists a doubt.", "r²SCAN+rVV10": -1.4, "HSE06-D3(BJ)": -1.46, "rev-vdW-DF2": -1.1, "RPBE": 0.77, "ωB97M-V": -1.49}, {"member": "hydroxylated α-Al₂O₃(0001), with 15.3 bridging OH per nm²", "r²SCAN+rVV10": -0.83, "HSE06-D3(BJ)": -0.91, "rev-vdW-DF2": -0.73, "RPBE": 0.59, "ωB97M-V": -0.9}, {"member": "α-cristobalite SiO₂(101) with 4.9 single silanols per nm²", "note": "Its own record lists a doubt.", "r²SCAN+rVV10": -1.0, "CCSD(T) on a cluster": -0.98, "HSE06-D3(BJ)": -1.0, "rev-vdW-DF2": -0.91, "RPBE": 0.14, "ωB97M-V": -0.97}, {"member": "β-Si₃N₄(0001) with 6.0 NH₂ and 6.0 NH per nm²", "r²SCAN+rVV10": -0.61, "CCSD(T) on a cluster": -0.65, "HSE06-D3(BJ)": -0.66, "rev-vdW-DF2": -0.53, "RPBE": 0.31, "ωB97M-V": -0.64}], "agreement": {"margin": 0.03, "all methods but RPBE and CCSD(T) on a cluster": {"on_each_member's_sign": {"agree": 5, "disagree": 0}, "on_each_pair's_order": {"agree": 9, "disagree": 1}}, "all methods": {"on_each_member's_sign": {"agree": 1, "disagree": 4}, "on_each_pair's_order": {"agree": 5, "disagree": 5}}, "HSE06-D3(BJ) against r²SCAN+rVV10": {"on_each_member's_sign": {"agree": 5, "disagree": 0}, "on_each_pair's_order": {"agree": 10, "disagree": 0}, "mean_difference": -0.034, "mean_absolute_difference_as_percent_of_the_mean_size": 4.1, "mean_absolute_difference_in_changes_between_members_as_percent_of_their_mean_size": 12.7}, "rev-vdW-DF2 against r²SCAN+rVV10": {"on_each_member's_sign": {"agree": 5, "disagree": 0}, "on_each_pair's_order": {"agree": 9, "disagree": 1}, "mean_difference": 0.128, "mean_absolute_difference_as_percent_of_the_mean_size": 12.5, "mean_absolute_difference_in_changes_between_members_as_percent_of_their_mean_size": 23.4}, "ωB97M-V against r²SCAN+rVV10": {"on_each_member's_sign": {"agree": 5, "disagree": 0}, "on_each_pair's_order": {"agree": 10, "disagree": 0}, "mean_difference": -0.014, "mean_absolute_difference_as_percent_of_the_mean_size": 6.0, "mean_absolute_difference_in_changes_between_members_as_percent_of_their_mean_size": 22.4}, "RPBE against r²SCAN+rVV10": {"on_each_member's_sign": {"agree": 1, "disagree": 4}, "on_each_pair's_order": {"agree": 5, "disagree": 5}, "mean_difference": 1.35, "mean_absolute_difference_as_percent_of_the_mean_size": 131.7, "mean_absolute_difference_in_changes_between_members_as_percent_of_their_mean_size": 136.6}, "CCSD(T) on a cluster against r²SCAN+rVV10": {"on_each_member's_sign": {"agree": 2, "disagree": 0}, "on_each_pair's_order": {"agree": 1, "disagree": 0}, "mean_difference": -0.01, "mean_absolute_difference_as_percent_of_the_mean_size": 3.7, "mean_absolute_difference_in_changes_between_members_as_percent_of_their_mean_size": 15.4}}}, {"quantity": "the reaction energy, in eV", "methods_and_checks": [{"for": ["amorphous SiO₂ with 4.1 OH per nm²", "hydroxylated monoclinic HfO₂(-111), with 2.3 terminal OH and 2.3 bridging OH per nm²", "hydroxylated α-Al₂O₃(0001), with 15.3 bridging OH per nm²"], "about": "Plane-wave PAW DFT on slabs in the DFT code, with no zero-point terms. A learned potential proposed the structures, r²SCAN+rVV10 converged them, and any other method is a single point on those. This sort of step missed our check against measurements. Against 4 measured apparent activation energies, of silanes with silica's OH and of water with Al–CH₃, with zero-point terms added, r²SCAN+rVV10 was off by 0.27 eV on average (31% of their mean size), and too low in 2. On the same structures the error was 0.26 eV (30%) in HSE06-D3(BJ), 0.28 eV (33%) in rev-vdW-DF2, 0.48 eV (56%) in RPBE. Of 5 differences over 0.3 eV between those cases, r²SCAN+rVV10 had the right sign in 3, and was off by 0.45 eV (55%) on average. One reference was measured in supercritical CO₂, and one is our slope through two measured rates. No barrier of a metal precursor, or on a nitride, was checked. As a rough test of energies, one molecule's ligand exchanges in r²SCAN+rVV10 released this share of a whole cycle's measured heat, which includes the film's condensation: 72% for Al₂O₃. RPBE has no dispersion term, so can put a state that dispersion binds, as it does a large adsorbed molecule, far too high. The methods' agreement is therefore also counted without it."}, {"for": ["α-cristobalite SiO₂(101) with 4.9 single silanols per nm²", "β-Si₃N₄(0001) with 6.0 NH₂ and 6.0 NH per nm²"], "about": "Plane-wave PAW DFT on slabs in the DFT code, with no zero-point terms. A learned potential proposed the structures, r²SCAN+rVV10 converged them, and any other method is a single point on those. This sort of step missed our check against measurements. Against 4 measured apparent activation energies, of silanes with silica's OH and of water with Al–CH₃, with zero-point terms added, r²SCAN+rVV10 was off by 0.27 eV on average (31% of their mean size), and too low in 2. On the same structures the error was 0.26 eV (30%) in HSE06-D3(BJ), 0.28 eV (33%) in rev-vdW-DF2, 0.48 eV (56%) in RPBE. Of 5 differences over 0.3 eV between those cases, r²SCAN+rVV10 had the right sign in 3, and was off by 0.45 eV (55%) on average. One reference was measured in supercritical CO₂, and one is our slope through two measured rates. No barrier of a metal precursor, or on a nitride, was checked. As a rough test of energies, one molecule's ligand exchanges in r²SCAN+rVV10 released this share of a whole cycle's measured heat, which includes the film's condensation: 72% for Al₂O₃. RPBE has no dispersion term, so can put a state that dispersion binds, as it does a large adsorbed molecule, far too high. The methods' agreement is therefore also counted without it. A value “on a cluster” is a hybrid's on the slab, corrected to the named method on a cluster that is cut from it, and so isn't independent of that hybrid's."}], "members": [{"member": "amorphous SiO₂ with 4.1 OH per nm²", "note": "Its own record lists a doubt. Its largest rise ends at a product far above its lowest. It lies at whichever site of one amorphous patch its own search chose, so a difference from another member can be that of their sites.", "r²SCAN+rVV10": -1.47, "HSE06-D3(BJ)": -1.49, "rev-vdW-DF2": -1.4, "RPBE": -0.87, "ωB97M-V": -1.41}, {"member": "hydroxylated monoclinic HfO₂(-111), with 2.3 terminal OH and 2.3 bridging OH per nm²", "note": "Its own record lists a doubt. In RPBE another of its products lies lower.", "r²SCAN+rVV10": -1.78, "HSE06-D3(BJ)": -1.86, "rev-vdW-DF2": -1.49, "RPBE": -0.39, "ωB97M-V": -1.89}, {"member": "hydroxylated α-Al₂O₃(0001), with 15.3 bridging OH per nm²", "r²SCAN+rVV10": -0.94, "HSE06-D3(BJ)": -1.04, "rev-vdW-DF2": -0.84, "RPBE": 0.14, "ωB97M-V": -0.99}, {"member": "α-cristobalite SiO₂(101) with 4.9 single silanols per nm²", "note": "Its own record lists a doubt.", "r²SCAN+rVV10": -1.34, "HSE06-D3(BJ)": -1.36, "rev-vdW-DF2": -1.26, "RPBE": -0.79, "ωB97M-V": -1.28}, {"member": "β-Si₃N₄(0001) with 6.0 NH₂ and 6.0 NH per nm²", "r²SCAN+rVV10": -0.46, "HSE06-D3(BJ)": -0.58, "rev-vdW-DF2": -0.37, "RPBE": 0.24, "ωB97M-V": -0.51}], "agreement": {"margin": 0.03, "all methods but RPBE": {"on_each_member's_sign": {"agree": 5, "disagree": 0}, "on_each_pair's_order": {"agree": 10, "disagree": 0}}, "all methods": {"on_each_member's_sign": {"agree": 3, "disagree": 2}, "on_each_pair's_order": {"agree": 8, "disagree": 2}}, "HSE06-D3(BJ) against r²SCAN+rVV10": {"on_each_member's_sign": {"agree": 5, "disagree": 0}, "on_each_pair's_order": {"agree": 10, "disagree": 0}, "mean_difference": -0.068, "mean_absolute_difference_as_percent_of_the_mean_size": 5.7, "mean_absolute_difference_in_changes_between_members_as_percent_of_their_mean_size": 8.8}, "rev-vdW-DF2 against r²SCAN+rVV10": {"on_each_member's_sign": {"agree": 5, "disagree": 0}, "on_each_pair's_order": {"agree": 10, "disagree": 0}, "mean_difference": 0.126, "mean_absolute_difference_as_percent_of_the_mean_size": 10.5, "mean_absolute_difference_in_changes_between_members_as_percent_of_their_mean_size": 14.5}, "ωB97M-V against r²SCAN+rVV10": {"on_each_member's_sign": {"agree": 5, "disagree": 0}, "on_each_pair's_order": {"agree": 10, "disagree": 0}, "mean_difference": -0.018, "mean_absolute_difference_as_percent_of_the_mean_size": 5.5, "mean_absolute_difference_in_changes_between_members_as_percent_of_their_mean_size": 14.2}, "RPBE against r²SCAN+rVV10": {"on_each_member's_sign": {"agree": 3, "disagree": 2}, "on_each_pair's_order": {"agree": 8, "disagree": 2}, "mean_difference": 0.864, "mean_absolute_difference_as_percent_of_the_mean_size": 72.1, "mean_absolute_difference_in_changes_between_members_as_percent_of_their_mean_size": 68.1}}}]}